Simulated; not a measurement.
{"material": "amorphous Al₆₀Y₄₀ oxide", "family": "amorphous high-κ oxides", "design": {"base": "Al", "second": "Y", "second_percent": 40, "third": null, "third_percent": 0, "fourth": null, "fourth_percent": 0, "nitrogen": 0}, "nominal_atomic_percent": {"Al": 24.0, "O": 60.0, "Y": 16.0}, "method": "One cell of this glass, which learned potentials quenched from the melt and DFT then relaxed. One cell's values scatter about the glass's. Springs kept the hot anions from pairing. So fast a quench leaves more disorder than a real glass has, and the composition may really crystallise or unmix. VASP then calculated the cells in r²SCAN+rVV10 at one k-point, without spin. A cell counts as relaxed if no force is over 0.15 eV/Å. A learned potential proposes how the ions follow a strain or a field, and directions in which it slides are pinned. That can leave one cell's modulus a fifth too high. The moduli are Voigt's averages, an upper bound. Neighbours are counted within 1.32 times the cation's usual distance to its three nearest anions, and their means are over the cations. The mean bond length averages each kind of bond's median. The formation energy is from the elements' crystals and molecules, whose runs had their own cutoff and k-meshes, with no correction. The electrons' responses are plain r²SCAN's. The spectrum is of independent electrons on a finer mesh, with the empty bands raised by HSE06's shift. Tauc's line is fitted where α is 30,000 to 200,000 per cm, and no gap is given where it ends well below the cells' lowest transitions. The index is at 633 nm, from ε∞ in a finite field, with that spectrum's dispersion.", "check_against_measurements": {"summary": "Against measurements on dense films and bulk glasses of oxides and oxynitrides, this method's mean error, and its root-mean-square error in a change, were: density 1% low and 5% (45 cases); Young's modulus 18% low and 21% (29 cases); index 1% high and 3% (34 cases); dielectric constant κ 3% low and 37% (76 cases); Tauc gap 13% low and 23% (31 cases, and 1 with no value). Over amorphous materials of all sorts, they were 1% high and 2% for 50 bond lengths, and 1% high and 13% for 53 coordination numbers. No formation energy or thermal conductivity was compared.", "properties": {"density": {"bar": "met", "least_change_taken_as_resolved": "12%"}, "Young's modulus": {"bar": "missed, with an error in a change of 21% (23% among films), against a bar of 11% and 64% for predicting no change", "least_change_taken_as_resolved": "26%"}, "refractive index": {"bar": "missed, with an error in a change of 4.1% among films, against a bar of 3.5% and 19% for predicting no change", "least_change_taken_as_resolved": "7%"}, "dielectric constant κ": {"bar": "missed, with an error in a change of 37% (45% among films), against a bar of 15% and 90% for predicting no change", "least_change_taken_as_resolved": "57%"}, "Tauc gap": {"bar": "missed, with an error in a change of 23%, against a bar of 9% and 39% for predicting no change", "least_change_taken_as_resolved": "26%"}, "mean bond length": {"bar": "missed, with an error in a change of 2.7% among films, against a bar of 2% and 22% for predicting no change", "least_change_taken_as_resolved": "4%"}, "mean coordination number": {"bar": "missed, with an error in a change of 13% (15% among films), against a bar of 10% and 69% for predicting no change", "least_change_taken_as_resolved": "17%"}}}, "atoms_in_the_cell": {"Al": 24, "O": 60, "Y": 16}, "density_g_per_cm3": 4.026, "youngs_modulus_gpa": 122.834, "mean_coordination": 5.275, "mean_bond_length_angstrom": 2.047, "formation_energy_ev_per_atom": -3.487, "static_dielectric_constant": 13.949, "refractive_index": 1.798, "tauc_gap_ev": 5.436, "bulk_modulus_gpa": 93.443, "shear_modulus_gpa": 47.948, "electronic_dielectric_constant": 3.167, "hse06_gap_between_levels_at_gamma_ev": 5.204, "failures": [], "structure_from_the_learned_potential": {"cubic_cell_side_angstrom": 10.776, "positions_angstrom": {"Al": [[3.55, 7.845, 6.302], [9.844, 9.305, 10.465], [5.748, 5.674, 5.966], [1.088, 9.068, 5.218], [8.111, 8.581, 1.613], [6.513, 8.526, 5.498], [5.623, 2.745, 4.704], [5.885, 4.603, 8.984], [3.275, 3.383, 3.501], [9.027, 1.668, 4.227], [5.463, 8.611, 2.451], [3.116, 5.441, 9.499], [6.445, 0.237, 4.622], [3.868, 10.55, 0.573], [8.279, 4.716, 0.726], [10.497, 6.659, 1.166], [9.502, 9.598, 3.893], [9.216, 7.189, 5.978], [8.916, 0.666, 1.506], [6.516, 10.327, 10.398], [4.059, 8.013, 9.333], [2.042, 8.331, 0.521], [0.724, 3.164, 4.682], [0.393, 2.066, 7.683]], "O": [[7.057, 10.242, 6.042], [2.372, 7.895, 4.993], [1.705, 4.607, 4.406], [10.567, 6.069, 10.313], [6.505, 4.219, 5.194], [8.789, 8.058, 4.3], [2.839, 8.131, 7.887], [9.287, 5.636, 1.895], [9.793, 2.998, 5.031], [6.951, 4.334, 1.93], [5.297, 3.741, 10.585], [1.303, 7.116, 1.728], [3.059, 1.34, 0.895], [3.32, 9.538, 10.004], [1.843, 10.293, 6.189], [5.929, 9.486, 3.914], [9.085, 5.628, 5.183], [4.828, 6.251, 9.579], [9.249, 3.409, 0.098], [3.795, 4.75, 2.543], [1.666, 5.359, 8.326], [6.523, 5.654, 7.551], [5.699, 8.857, 9.18], [2.506, 4.222, 10.604], [4.736, 2.307, 3.174], [7.05, 3.287, 8.416], [2.543, 9.671, 1.593], [8.412, 10.067, 2.551], [5.434, 9.892, 1.22], [9.402, 8.638, 8.878], [7.507, 1.105, 0.578], [9.752, 8.226, 1.172], [10.616, 8.333, 6.294], [7.848, 9.203, 0.007], [9.852, 1.556, 2.674], [7.286, 5.595, 10.3], [4.105, 4.192, 8.307], [9.331, 0.148, 5.054], [3.93, 3.324, 5.225], [0.808, 8.922, 10.092], [6.264, 6.891, 4.821], [7.78, 8.02, 6.728], [9.399, 6.219, 7.637], [1.371, 2.617, 6.302], [5.268, 1.162, 5.57], [4.241, 7.417, 2.198], [10.511, 0.485, 7.934], [7.44, 0.118, 8.746], [1.874, 2.131, 3.665], [9.928, 3.209, 8.112], [2.736, 7.066, 10.265], [0.476, 9.681, 3.672], [5.15, 0.77, 10.174], [4.955, 8.846, 6.37], [3.538, 0.89, 7.806], [6.842, 7.483, 2.054], [4.045, 6.147, 6.059], [10.178, 0.154, 0.408], [7.232, 1.716, 4.012], [1.448, 2.095, 9.086]], "Y": [[5.509, 10.633, 7.688], [0.416, 7.197, 8.532], [2.709, 4.536, 6.599], [3.563, 2.413, 9.686], [1.852, 10.315, 8.453], [5.84, 2.338, 1.325], [8.949, 10.001, 7.14], [8.477, 4.358, 6.858], [3.074, 1.18, 5.673], [2.618, 6.468, 3.286], [7.776, 5.85, 3.562], [1.216, 0.551, 2.043], [8.411, 2.009, 9.379], [7.533, 7.337, 8.87], [5.266, 5.701, 1.069], [0.444, 4.032, 9.934]]}}, "structure_relaxed_by_dft": {"cubic_cell_side_angstrom": 10.771, "positions_angstrom": {"Al": [[3.548, 7.828, 6.305], [9.841, 9.302, 10.463], [5.739, 5.662, 5.96], [1.088, 9.066, 5.228], [8.111, 8.587, 1.614], [6.515, 8.518, 5.492], [5.622, 2.746, 4.703], [5.896, 4.602, 8.981], [3.267, 3.389, 3.51], [9.015, 1.683, 4.221], [5.458, 8.606, 2.448], [3.118, 5.443, 9.483], [6.439, 0.237, 4.616], [3.868, 10.549, 0.573], [8.276, 4.706, 0.725], [10.492, 6.649, 1.164], [9.488, 9.609, 3.904], [9.212, 7.194, 5.974], [8.92, 0.681, 1.498], [6.516, 10.326, 10.394], [4.06, 8.012, 9.331], [2.051, 8.322, 0.529], [0.721, 3.15, 4.67], [0.38, 2.068, 7.666]], "O": [[7.049, 10.235, 6.036], [2.37, 7.891, 4.995], [1.722, 4.584, 4.382], [10.557, 6.065, 10.303], [6.506, 4.218, 5.184], [8.764, 8.076, 4.317], [2.84, 8.114, 7.89], [9.282, 5.624, 1.892], [9.786, 3.003, 5.038], [6.942, 4.33, 1.92], [5.294, 3.735, 10.572], [1.303, 7.108, 1.729], [3.03, 1.334, 0.88], [3.316, 9.536, 9.999], [1.837, 10.291, 6.204], [5.926, 9.478, 3.91], [9.097, 5.637, 5.17], [4.836, 6.246, 9.561], [9.247, 3.391, 0.103], [3.805, 4.747, 2.544], [1.665, 5.364, 8.32], [6.525, 5.648, 7.539], [5.702, 8.852, 9.195], [2.501, 4.225, 10.591], [4.727, 2.306, 3.178], [7.045, 3.274, 8.399], [2.559, 9.661, 1.603], [8.424, 10.075, 2.544], [5.434, 9.884, 1.215], [9.4, 8.634, 8.877], [7.503, 1.111, 0.577], [9.743, 8.213, 1.164], [10.615, 8.33, 6.296], [7.862, 9.226, 0.012], [9.853, 1.569, 2.674], [7.286, 5.564, 10.274], [4.1, 4.197, 8.299], [9.316, 0.168, 5.058], [3.934, 3.326, 5.231], [0.812, 8.91, 10.095], [6.26, 6.884, 4.819], [7.771, 8.013, 6.731], [9.399, 6.22, 7.625], [1.365, 2.611, 6.292], [5.27, 1.164, 5.573], [4.235, 7.414, 2.195], [10.487, 0.492, 7.943], [7.431, 0.118, 8.741], [1.877, 2.113, 3.669], [9.918, 3.213, 8.102], [2.759, 7.059, 10.278], [0.466, 9.679, 3.684], [5.142, 0.769, 10.18], [4.953, 8.83, 6.366], [3.539, 0.896, 7.802], [6.843, 7.487, 2.048], [4.035, 6.131, 6.054], [10.182, 0.157, 0.406], [7.221, 1.723, 4.007], [1.449, 2.099, 9.057]], "Y": [[5.499, 10.619, 7.685], [0.416, 7.201, 8.522], [2.695, 4.522, 6.601], [3.562, 2.412, 9.679], [1.842, 10.335, 8.465], [5.836, 2.342, 1.335], [8.935, 9.992, 7.15], [8.475, 4.364, 6.843], [3.072, 1.177, 5.668], [2.62, 6.462, 3.29], [7.772, 5.84, 3.56], [1.219, 0.542, 2.056], [8.419, 2.003, 9.366], [7.535, 7.322, 8.865], [5.246, 5.693, 1.062], [0.442, 4.031, 9.916]]}}, "run_times": ["melt and quench on the learned potential PET-MAD-S 1.6 (with VASP's single points, to correct its pressure), 6 runs (100 atoms): 3,763 to 8,430 s each on 4 vCPUs (AMD EPYC, Intel Xeon).", "r²SCAN+rVV10 relaxation in VASP, 6 runs (100 atoms): 219 to 526 s each on 16 vCPUs (AMD EPYC, Intel Xeon).", "r²SCAN response to a field in VASP, 4 runs (100 atoms): 1,096 to 1,952 s each on 16 vCPUs (AMD EPYC, Intel Xeon).", "r²SCAN+rVV10 force constants in VASP, 4 runs (100 atoms): 357 to 592 s each on 16 vCPUs (AMD EPYC, Intel Xeon).", "r²SCAN+rVV10 elastic constants in VASP, 6 runs (100 atoms): 627 to 1,098 s each on 16 vCPUs (AMD EPYC, Intel Xeon).", "HSE06 levels in VASP, 4 runs (100 atoms): 173 to 287 s each on 16 vCPUs (AMD EPYC, Intel Xeon).", "r²SCAN optical spectrum in VASP, 4 runs (100 atoms): 446 to 1,291 s each on 16 vCPUs (AMD EPYC, Intel Xeon)."]}